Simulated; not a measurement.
{"property": "XPS core-level shifts at a defect", "host": "wurtzite BeO", "formula": "BeO", "space_group": "P6_3mc", "defect": "B on a site of Be next to Li on a site of Be", "symbol": "B_Be–Li_Be(0)", "charge": 0, "series": ["Core-level shifts of Li in wurtzite BeO", "Core-level shifts of B in wurtzite BeO", "Core-level shifts of the host's atoms around a guest on a site of Be next to Li on a site of Be in wurtzite BeO"], "method": "Every value is calculated by DFT, and not measured, in the plane-wave PAW program VASP 6.6.1. The cell has 224 sites, on a lattice from r²SCAN in our DFT code, with one mean-value k-point, a cutoff of 410 eV and the PAW files B_GW, Be_GW, Li_GW and O. The start is the lowest state of this charge in an earlier search of many sites, shapes and spins, in r²SCAN and HSE06. Its relaxation is in the meta-GGA r²SCAN, as a closed shell. That state's bonds, charges and core levels are used to choose at most three atoms, within 5.5 Å of the defect. On that structure, r²SCAN, the screened hybrid HSE06 and the GGA PBEsol give each one's binding energy as the difference of two total energies (ΔSCF), without and with a whole core hole. Its electron leaves the cell, the valence electrons relax, and the atoms and the other core electrons are held. The hole has no spin, and there is no spin–orbit coupling. Such an energy holds a constant of the PAW file, so only its shift is given, from a reference in the same supercell. Our own code aligns each cell with the perfect one by its far atoms' core levels, and takes out the potential of a charged defect's images, as Kumagai and Oba's point charges (Phys. Rev. B 89, 195205) in the crystal's calculated static permittivity. Bader charges are from critic2, with the smooth valence density summed in the whole density's basins, so they can differ from all-electron ones. The warm-ups start from neutral atoms' density, which in a charged cell draws a harmless warning from VASP's mixer (BRMIX).", "definitions": "A positive shift is to a higher binding energy. It's that between two peaks of one sample, with one Fermi level, in the limit of few defects. A defect that moves the Fermi level also moves all the peaks together, which isn't counted. A charged defect's own potential is counted, with no screening by free carriers or by a nearby defect of the other sign. The initial-state part is from the Kohn–Sham core level in the ground state, and the screening part is the rest, which is negative where the electrons screen the hole better than at the reference. The final state is the one that an SCF with a closed shell reached, and there are no satellites, widths or intensities. Few atoms lie beside a dilute defect, so a shift doesn't show that its peak could be seen. A small v is a vacancy.", "lab_check": "This method missed its lab check, whose mark was a mean miss of 25%. On 36 shifts of a host's atom with one or two known bonds changed, r²SCAN's mean miss was 0.63 eV, or 56% of the measured shifts' mean size (59% in HSE06 and 52% in PBEsol). Of the 34 that were measured at 0.3 eV or more, it gave 33 the right sign and 1 almost no shift, but it gave the smaller shift of Si–H in silicon the wrong sign. All are lines of O, C, Si, Ge or As, so no metal's line was checked, and none was measured at a lone defect in a bulk crystal. They are of the same bond at a surface, at an interface or in a film, where its strain, screening and charge differ. Our shift was too large in 13 of the 14 where our defect was charged (mostly O–H), and too small in 15 of the 22 where it was neutral. On 6 shifts between two forms of a guest, mostly in heavily doped or implanted samples, r²SCAN's mean miss was 2.55 eV (89%), with every sign right. Most of that miss is from two shifts in SiO₂ between forms of opposite charge, which it made about 2.5 times too large.", "known_error": "In our tests in r²SCAN, a cell about twice as large moved 35 shifts at 16 charged defects by a mean 0.02 eV (1.5% of their mean size) and at most 0.08, and 12 shifts at 6 neutral ones by a mean 0.04 eV (6%) and at most 0.15, at a deep defect in silicon. A cutoff of 600 eV with harder PAW files for the light elements moved 20 shifts by a mean 0.01 eV (0.7%). Like atoms' core levels in the perfect cells differ by up to 0.04 eV, and mostly by under 0.01, so a shift of under 0.1 eV means little. Searching 61 defects again, with three times the random moves, found a lower state at 7 of their 183 stable charges (4%).", "notes": ["In our test on one pair of gas molecules, the frozen core of this PAW file for B made the B 1s shift 7% larger than all-electron ΔSCF's in PySCF."], "lines": [{"line": "Li 1s", "atom": "Li1", "which": "the defect's own Li", "neighbours_in_r²SCAN": "4 O at 1.80 to 1.86 Å", "Bader_charge_in_r²SCAN_e": 0.82, "against": "the line of Li_Be(-1) in the same crystal", "shift_eV": {"r²SCAN": 0.79, "HSE06": 0.8, "PBEsol": 0.78}, "agreement_between_methods": "The three methods agree on the sign. They span 0.02 eV, or 3% of their mean size.", "parts_in_r²SCAN_eV": {"initial_state": 0.77, "screening": 0.02}, "alignment_and_images_included_in_r²SCAN_eV": 0.51, "reference_sites_in_r²SCAN": [{"neighbours": "4 O at 1.81 to 1.83 Å", "Bader_charge_e": 0.82}]}, {"line": "B 1s", "atom": "B2", "which": "the defect's own B", "neighbours_in_r²SCAN": "4 O at 1.45 to 1.53 Å", "Bader_charge_in_r²SCAN_e": 2.37, "against": "the line of B_Be(+1) in the same crystal", "shift_eV": {"r²SCAN": -0.75, "HSE06": -0.75, "PBEsol": -0.74}, "agreement_between_methods": "The three methods agree on the sign. They span 0.01 eV, or 1% of their mean size.", "parts_in_r²SCAN_eV": {"initial_state": -0.77, "screening": 0.02}, "alignment_and_images_included_in_r²SCAN_eV": -0.53, "reference_sites_in_r²SCAN": [{"neighbours": "4 O at 1.51 Å", "Bader_charge_e": 2.37}]}, {"line": "O 1s", "atom": "O3", "which": "the O whose bonds the defect changes most, or one of several such, which is on or near a site of its own, 1.4 Å from the nearest part of the defect", "neighbours_in_r²SCAN": "1 B at 1.45 Å, 2 Be at 1.66 to 1.67 Å and 1 Li at 1.86 Å", "Bader_charge_in_r²SCAN_e": -1.66, "against": "the line of O in the perfect crystal", "shift_eV": {"r²SCAN": 0.42, "HSE06": 0.41, "PBEsol": 0.4}, "agreement_between_methods": "The three methods agree on the sign. They span 0.02 eV, or 5% of their mean size.", "parts_in_r²SCAN_eV": {"initial_state": 0.34, "screening": 0.08}, "alignment_and_images_included_in_r²SCAN_eV": -0.03, "reference_sites_in_r²SCAN": [{"neighbours": "4 Be at 1.64 to 1.65 Å", "Bader_charge_e": -1.72}]}], "structure_in_r²SCAN": {"shape": "One Li lies on a 4-fold site of Be, with 4 O at 1.80 to 1.86 Å. One B lies on a 4-fold site of Be, with 4 O at 1.45 to 1.53 Å. Those two atoms are 2.72 Å apart.", "largest_force_eV_per_Å": 0.02, "triplet_above_the_closed_shell_at_this_structure_and_k_point_eV": 8.93, "nearest_and_most_shifted_atoms": {"columns": "atom, x, y and z (Å from the defect's middle), Bader charge (e), and initial-state shift (eV; B 1s, Be 1s, Li 1s and O 1s) from its own site in the perfect crystal, or for one of the defect's own atoms from its reference", "rows": ["Li1 0.692 1.170 -0.002 +0.82 +0.77", "B2 -0.692 -1.170 0.002 +2.37 -0.77", "O3 -0.789 0.178 -0.522 -1.66 +0.34", "O4 0.558 -1.884 -0.488 -1.69 +1.03", "O5 -1.924 -1.929 -0.480 -1.69 +1.04", "O6 -0.671 -1.174 1.530 -1.69 +1.01", "O7 0.683 2.876 -0.568 -1.69 -1.09", "O8 2.169 0.313 -0.567 -1.69 -1.02", "O9 0.684 1.166 1.814 -1.69 -0.93", "Be10 2.053 0.381 -2.147 +1.72 -0.32", "Be11 0.685 2.744 -2.146 +1.72 -0.37", "Be12 -0.670 0.358 -2.177 +1.72 +0.13", "O13 0.675 1.156 -2.666 -1.73 -0.05", "Be14 -2.029 1.137 0.025 +1.72 +0.15", "Be15 2.065 -1.127 0.023 +1.72 -0.02", "Be16 -1.994 -1.944 -2.205 +1.72 +0.34", "Be17 2.016 3.508 0.006 +1.72 -0.40", "Be18 3.384 1.153 0.005 +1.72 -0.38"]}, "references": {"B_Be(+1)": "One B lies on a 4-fold site of Be, with 4 O at 1.51 Å.", "Li_Be(-1)": "One Li lies on a 4-fold site of Be, with 4 O at 1.81 to 1.83 Å."}, "primitive_cell_Å": ["2.6907 0.0000 0.0000", "-1.3454 2.3303 0.0000", "0.0000 0.0000 4.3706"], "supercell_matrix": [[-3, -5, 1], [-5, -3, -1], [4, 1, -2]], "nearest_image_Å": 12.5}, "run_times": ["r²SCAN relaxation in VASP, with core levels and a triplet's single point, 3 runs (224 atoms): 412 to 760 s each on 16 vCPUs (AMD EPYC, Intel Xeon).", "r²SCAN relaxation of the perfect cell in VASP, with core levels (224 atoms): 248 s on 16 vCPUs (AMD EPYC).", "r²SCAN single point in VASP, and its Bader charges in critic2, 4 runs (224 atoms): 252 to 473 s each on 16 vCPUs (AMD EPYC).", "r²SCAN single points without a core hole and with each, in VASP, from a semilocal warm-up, 4 runs (224 atoms): 407 to 836 s each on 16 vCPUs (AMD EPYC, Intel Xeon).", "HSE06 single point without a core hole, in VASP, from a semilocal warm-up, 4 runs (224 atoms): 749 to 1,024 s each on 16 vCPUs (AMD EPYC, Intel Xeon).", "HSE06 single point with a core hole, in VASP, from a semilocal warm-up, 6 runs (224 atoms): 625 to 1,063 s each on 16 vCPUs (AMD EPYC, Intel Xeon).", "PBEsol single points without a core hole and with each, in VASP, from a semilocal warm-up, 4 runs (224 atoms): 212 to 385 s each on 16 vCPUs (AMD EPYC, Intel Xeon).", "PBEsol single point without a core hole, in VASP, from a semilocal warm-up (224 atoms): 63 s on 16 vCPUs (AMD EPYC)."]}